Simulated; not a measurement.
{"formula": "K3VO2S2", "space_group": "P2_1/c", "property": "effective masses", "method": {"name": "r²SCAN without spin–orbit coupling or phonons, as the bare bands' conductivity masses, averaged over each edge's carriers at 300 K", "program": "The DFT code and BoltzTraP2 26.3.1"}, "notes": ["A carrier's mass is the harmonic mean over directions.", "The distance to the next band is the least at one k-point, among the states within 0.1 eV of the edge.", "A density-of-states mass gives the effective density of states at 300 K, and can lie under the conductivity mass where a band isn't parabolic.", "Coordinates of k are in the reciprocal axes of the conventional cell.", "The remaining notes are on the crystal's structure and ground state.", "In a chromate or an alkali metal's vanadate, the gap in r²SCAN can be too wide, as four were by 15 to 23% in our tests."], "caution": "Some of these results are doubtful; see the notes after them.", "values": {"electron_mass_mₑ": 3.4, "electron_masses_by_direction_mₑ": {"along b": 1.9, "at 5° from the normal to the ab plane": 4.1, "at 5° from a": 8.5}, "electron_density_of_states_mass_mₑ": 3.5, "effective_density_of_conduction_states_at_300_K_per_cm3": 1.7e+20, "conduction_bottom_at": "zone-boundary point k = (0.5, 0, 0)", "distance_to_the_next_conduction_band_eV": 0.0, "hole_mass_mₑ": 12, "hole_masses_by_direction_mₑ": {"along b": 8.7, "at 15° from the normal to the bc plane": 13, "at 15° from c": 18}, "hole_density_of_states_mass_mₑ": 7.2, "effective_density_of_valence_states_at_300_K_per_cm3": 4.8e+20, "valence_top_at": "zone-boundary point k = (0.5, 0, 0)", "distance_to_the_next_valence_band_eV": 0.0}, "structure": {"cell": {"a": 10.552, "b": 7.33, "c": 11.571, "beta": 121.72}, "sites": [["K", "4e", 0.017, 0.1358, 0.3429], ["K", "4e", 0.2698, 0.2188, 0.2105], ["K", "4e", 0.4381, 0.7392, 0.3814], ["V", "4e", 0.1917, 0.7014, 0.5267], ["O", "4e", 0.0237, 0.7167, 0.9137], ["O", "4e", 0.1941, 0.6338, 0.6647], ["S", "4e", 0.2496, 0.0329, 0.9419], ["S", "4e", 0.3575, 0.5757, 0.0877]], "relaxed_in": "r²SCAN", "starting_structure": "a calculated one from the Materials Project"}, "ground_state": {"method": "r²SCAN", "program": "dft", "energy_above_hull_meV_per_atom": 0, "magnetic_order": "none"}, "notes_on_the_results": {"on_the_method": {"known_error": "We have no test on bands as narrow as its electrons' and holes', whose masses depend strongly on the functional, and whose real carriers often hop as small polarons."}}, "run_times": {"this_property": ["r²SCAN single point with band energies, 5 runs (32 atoms, 18 k-points): from 16 s (bands at 26 k-points) to 77 s (bands at 320 k-points) on 16 vCPUs (AMD EPYC), summing to 3.9 min.", "BoltzTraP2, band interpolation and Boltzmann transport (32 atoms, 15 bands, 258 irreducible k-points): 5 s on 4 vCPUs (Intel Xeon).", "Together these used 62 vCPU-minutes."]}}